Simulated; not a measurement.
{"formula": "Ag2PbBiF8", "space_group": "P-1", "property": "magnetic ground state among collinear orders", "method": {"name": "r²SCAN", "program": "dft", "known_error": "On oxides and halides that come out as metals without a U in our tests, it told rightly whether a magnet has a net moment or is an antiferromagnet in 25 of 44, and gave moments to 32 of 38 that have no magnetic order. Its competing phases and elements may have used any of our builds. Put on one zero, their energies agreed within 0.13 meV per atom in nine of ten, but about one magnetic run in fifty ended in another state."}, "notes": ["The moments are spins alone, and a site's is that within a sphere whose radius is about 0.4 of its atom's shortest bond.", "A label such as F1 counts that element's sites, in the structure's order.", "The values with spin–orbit coupling rest on a further run, with no atom moved and the spins started along c. All the others leave it out.", "Without a U, r²SCAN can turn an insulating oxide or halide with moments into a metal.", "r²SCAN can give a metal moments that are too large, or that the real one lacks, and can choose the wrong order."], "caution": "Some of these results are doubtful; see the notes after them.", "structure": {"cell": {"a": 4.062, "b": 5.643, "c": 8.095, "alpha": 85.46, "beta": 90.11, "gamma": 86}, "sites": [["Ag", "2i", 0.4889, 0.494, 0.2466], ["Pb", "1a", 0, 0, 0], ["Bi", "1b", 0, 0, 0.5], ["F", "2i", 0.0386, 0.7556, 0.749], ["F", "2i", 0.0404, 0.7499, 0.2853], ["F", "2i", 0.4708, 0.2337, 0.4767], ["F", "2i", 0.4694, 0.2603, 0.9764]], "relaxed_in": "r²SCAN", "starting_structure": "a calculated one from the Alexandria database"}, "values": {"magnetic_order": "ferromagnetic", "kind_of_order_is_decided_in_this_method": true, "net_moment_μB_per_formula_unit": 1.0, "magnetisation_T": 0.063, "site_moments_μB": {"Ag": 0.32, "F1": 0.03, "F2": 0.04, "F3": 0.04, "F4": 0.06}, "spin_polarisation_at_fermi_level_percent": -100, "whole_band_gap_of_the_insulating_spin_eV": 3.51, "with_spin_orbit": {"sizes_of_spin_moments_μB": {"Ag": 0.31}, "net_spin_moment_μB_per_formula_unit": 0.98}, "without_it_on_the_same_k_points": {"sizes_of_spin_moments_μB": {"Ag": 0.32}, "net_spin_moment_μB_per_formula_unit": 1.0}, "list_of_orders": [{"order": "parallel spins", "energy_meV_per_magnetic_atom": 0}, {"order": "spins opposed in all of the Ag–Ag pairs at 3.99 Å, none at 4.06 Å, none at 4.11 Å and none at 5.64 Å", "energy_meV_per_magnetic_atom": 5.6}, {"order": "spins opposed in half of the Ag–Ag pairs at 3.99 Å, half at 4.06 Å, half at 4.11 Å and none at 5.64 Å", "energy_meV_per_magnetic_atom": 6.0}, {"order": "spins opposed in none of the Ag–Ag pairs at 3.99 Å, none at 4.06 Å, all at 4.11 Å and none at 5.64 Å", "energy_meV_per_magnetic_atom": 6.7}]}, "ground_state": {"method": "r²SCAN", "program": "dft", "energy_above_hull_meV_per_atom": 38}, "notes_on_the_results": {"notes": ["By their coarse meshes of k-points, the list's energies can be several meV off.", "The polarisation is averaged over about 0.1 eV, and is negative since it favours the minority spin.", "This is the lowest state found from 18 collinear starts. The list's distances and energies, per Ag, are from rougher runs with fewer k-points, on the structure relaxed from parallel spins. With the two compared states relaxed and with the full k-points, the best other state of short period (spins opposed in none of the pairs at 3.99 Å, all at 4.06 Å, none at 4.11 Å and none at 5.64 Å) lies 7.6 meV per Ag higher. An order that turns over less often, as with two layers up and two down, or unevenly, as with one spin in four, lies closer to parallel spins, at +5.2 meV per Ag with the full k-points, but isn't counted as the best other state. At least one more order whose period is longer than the shortest in its direction lies closer too, and isn't counted either. The list leaves out further states, from +7.1 up.", "The ground state's Fermi level lies about 0.1 eV below a gap of about 2.9 eV, with 1 hole between them for every 12 atoms. It is a half-metal, with its gap in the majority spin."]}}